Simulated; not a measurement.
{"series": "The ions of M(CO)2, in the gas", "what_changes": "the central atom, M", "about": "These values are gathered from the members' own records, and the series may have further members that aren't given here. A pair of members is compared in the methods that have both. The methods disagree on it if two put it in opposite orders, each by more than any stated margin, and it's otherwise too close to tell if one is within that margin. Signs are counted likewise. A percentage is null where the mean size is within the margin. Agreement between methods doesn't show that they're right.", "quantities": [{"quantity": "the vertical ionisation energy, in eV", "methods_and_checks": ["Single points in PySCF, in a triple-zeta basis with diffuse functions (quadruple zeta for CCSD(T)), on ωB97X-D3(BJ) structures, with a shared spin–orbit shift and, unless the value is vertical, zero-point energy. A member may never have been made. The check that follows covers only the members that are marked as within it. On 24 measured vertical ionisation energies of transition metals' compounds (d⁰ and d¹⁰ halides and oxides, metallocenes and two carbonyls), ωB97M-V is off by a mean of 0.22 eV (2.3%), which passes the limit of 5% that was set beforehand, as do its trends."], "members": [{"member": "Cr(CO)2", "note": "It's within the check. In ωB97M-V, Cr(CO)2 is a mixture of spins (⟨S²⟩ is 6.55, against 6.00 for a pure quintet), and no energy is corrected for that.", "ωB97M-V": 5.69, "PBE0-D3(BJ)": 6.06, "r²SCAN-D4": 6.39, "B2GP-PLYP-D3(BJ)": 5.51, "CCSD(T)": 5.59}, {"member": "Mo(CO)2", "note": "It's within the check. The singlet of Mo(CO)2 lies too close to its triplet to be sure of its spin.", "ωB97M-V": 7.27, "PBE0-D3(BJ)": 7.47, "r²SCAN-D4": 7.58, "B2GP-PLYP-D3(BJ)": 7.62, "CCSD(T)": 7.46}, {"member": "W(CO)2", "ωB97M-V": 7.41, "PBE0-D3(BJ)": 7.59, "r²SCAN-D4": 7.68, "B2GP-PLYP-D3(BJ)": 7.72, "CCSD(T)": 7.58}, {"member": "Mn(CO)2", "note": "In the reference determinant of CCSD(T), Mn(CO)2 is a mixture of spins (⟨S²⟩ is 4.17, against 3.75 for a pure quartet), which makes CCSD(T) and B2GP-PLYP-D3(BJ) less sure.", "ωB97M-V": 6.62, "PBE0-D3(BJ)": 7.0, "r²SCAN-D4": 7.42, "B2GP-PLYP-D3(BJ)": 6.86, "CCSD(T)": 6.81}, {"member": "Fe(CO)2", "note": "CCSD(T) is unsure, since its triples move it by 0.60 eV for this value. In the reference determinant of CCSD(T), Fe(CO)2 is a mixture of spins (⟨S²⟩ is 2.26, against 2.00 for a pure triplet), which makes CCSD(T) and B2GP-PLYP-D3(BJ) less sure.", "ωB97M-V": 6.58, "PBE0-D3(BJ)": 6.55, "r²SCAN-D4": 6.66, "B2GP-PLYP-D3(BJ)": 6.94, "CCSD(T)": 6.75}, {"member": "Ru(CO)2", "ωB97M-V": 7.45, "PBE0-D3(BJ)": 7.56, "r²SCAN-D4": 7.63, "B2GP-PLYP-D3(BJ)": 7.89, "CCSD(T)": 7.74}, {"member": "Co(CO)2", "note": "It's within the check. CCSD(T) is unsure, since its triples move it by 0.77 eV for this value. In the reference determinant of B2GP-PLYP-D3(BJ), Co(CO)2 is a mixture of spins (⟨S²⟩ is 0.92, against 0.75 for a pure doublet), which makes B2GP-PLYP-D3(BJ) less sure.", "ωB97M-V": 6.95, "PBE0-D3(BJ)": 7.03, "r²SCAN-D4": 7.37, "B2GP-PLYP-D3(BJ)": 7.9, "CCSD(T)": 7.28}, {"member": "Rh(CO)2", "note": "In ωB97M-V, Rh(CO)2⁺ at the neutral's structure is a mixture of spins (⟨S²⟩ is 0.36, against 0.00 for a pure singlet), and no energy is corrected for that.", "ωB97M-V": 8.0, "PBE0-D3(BJ)": 8.22, "r²SCAN-D4": 8.35, "B2GP-PLYP-D3(BJ)": 8.44, "CCSD(T)": 8.19}, {"member": "Ir(CO)2", "ωB97M-V": 8.36, "PBE0-D3(BJ)": 8.45, "r²SCAN-D4": 8.56, "B2GP-PLYP-D3(BJ)": 8.61, "CCSD(T)": 8.52}, {"member": "Ni(CO)2", "note": "ωB97M-V is 0.52 eV from CCSD(T) for this value, so the main value is unsure. CCSD(T) is unsure, since its triples move it by 0.98 eV for this value. Its own record has more doubts.", "ωB97M-V": 7.71, "PBE0-D3(BJ)": 7.87, "r²SCAN-D4": 8.44, "B2GP-PLYP-D3(BJ)": 9.28, "CCSD(T)": 8.23}, {"member": "Pd(CO)2", "ωB97M-V": 8.41, "PBE0-D3(BJ)": 8.55, "r²SCAN-D4": 8.76, "B2GP-PLYP-D3(BJ)": 8.75, "CCSD(T)": 8.61}, {"member": "Pt(CO)2", "ωB97M-V": 8.68, "PBE0-D3(BJ)": 8.91, "r²SCAN-D4": 9.14, "B2GP-PLYP-D3(BJ)": 9.07, "CCSD(T)": 9.01}, {"member": "Cu(CO)2", "ωB97M-V": 6.02, "PBE0-D3(BJ)": 6.4, "r²SCAN-D4": 6.62, "B2GP-PLYP-D3(BJ)": 6.06, "CCSD(T)": 5.88}], "agreement": {"margin": 0.05, "all methods": {"on_each_member's_sign": {"agree": 13, "disagree": 0}, "on_each_pair's_order": {"agree": 65, "disagree": 7, "too_close_to_tell": 6}}, "PBE0-D3(BJ) against ωB97M-V": {"on_each_member's_sign": {"agree": 13, "disagree": 0}, "on_each_pair's_order": {"agree": 74, "disagree": 0, "too_close_to_tell": 4}, "mean_difference": 0.193, "mean_absolute_difference_as_percent_of_the_mean_size": 2.7, "mean_absolute_difference_in_changes_between_members_as_percent_of_their_mean_size": 13.2}, "r²SCAN-D4 against ωB97M-V": {"on_each_member's_sign": {"agree": 13, "disagree": 0}, "on_each_pair's_order": {"agree": 71, "disagree": 1, "too_close_to_tell": 6}, "mean_difference": 0.419, "mean_absolute_difference_as_percent_of_the_mean_size": 5.7, "mean_absolute_difference_in_changes_between_members_as_percent_of_their_mean_size": 24.3}, "B2GP-PLYP-D3(BJ) against ωB97M-V": {"on_each_member's_sign": {"agree": 13, "disagree": 0}, "on_each_pair's_order": {"agree": 68, "disagree": 6, "too_close_to_tell": 4}, "mean_difference": 0.423, "mean_absolute_difference_as_percent_of_the_mean_size": 6.2, "mean_absolute_difference_in_changes_between_members_as_percent_of_their_mean_size": 38.7}, "CCSD(T) against ωB97M-V": {"on_each_member's_sign": {"agree": 13, "disagree": 0}, "on_each_pair's_order": {"agree": 74, "disagree": 0, "too_close_to_tell": 4}, "mean_difference": 0.192, "mean_absolute_difference_as_percent_of_the_mean_size": 3.1, "mean_absolute_difference_in_changes_between_members_as_percent_of_their_mean_size": 16.8}}}, {"quantity": "the adiabatic ionisation energy, in eV", "methods_and_checks": ["Single points in PySCF, in a triple-zeta basis with diffuse functions (quadruple zeta for CCSD(T)), on ωB97X-D3(BJ) structures, with a shared spin–orbit shift and, unless the value is vertical, zero-point energy. A member may never have been made. Each ion has the lowest form that any start reached. Other isomers weren't searched for, and may lie lower. The check that follows covers only the members that are marked as within it. On 23 measured adiabatic ionisation energies of transition metals' compounds (small oxides, carbonyls, Cp compounds and three monofluorides), ωB97M-V is off by a mean of 0.22 eV (2.9%), which passes the limit of 5% that was set beforehand, as do its trends."], "members": [{"member": "Cr(CO)2", "note": "It's within the check. In ωB97M-V, Cr(CO)2 is a mixture of spins (⟨S²⟩ is 6.55, against 6.00 for a pure quintet), and no energy is corrected for that.", "ωB97M-V": 5.27, "PBE0-D3(BJ)": 5.74, "r²SCAN-D4": 6.19, "B2GP-PLYP-D3(BJ)": 5.18, "CCSD(T)": 5.3}, {"member": "Mo(CO)2", "note": "It's within the check. CCSD(T) is unsure, since its triples move it by 0.76 eV for this value. The singlet of Mo(CO)2 lies too close to its triplet to be sure of its spin.", "ωB97M-V": 6.62, "PBE0-D3(BJ)": 7.08, "r²SCAN-D4": 7.32, "B2GP-PLYP-D3(BJ)": 7.12, "CCSD(T)": 6.81}, {"member": "W(CO)2", "note": "The sextet of W(CO)2⁺ lies too close to its quartet to be sure of its spin.", "ωB97M-V": 7.09, "PBE0-D3(BJ)": 7.36, "r²SCAN-D4": 7.5, "B2GP-PLYP-D3(BJ)": 7.48, "CCSD(T)": 7.34}, {"member": "Mn(CO)2", "note": "It's within the check. ωB97M-V is 0.37 eV from CCSD(T) for this value, so the main value is unsure. CCSD(T) is unsure, since its triples move it by 0.70 eV for this value. Its own record has more doubts.", "ωB97M-V": 6.16, "PBE0-D3(BJ)": 6.65, "r²SCAN-D4": 7.21, "B2GP-PLYP-D3(BJ)": 6.5, "CCSD(T)": 6.53}, {"member": "Fe(CO)2", "note": "It's within the check. ωB97M-V is 0.37 eV from CCSD(T) for this value, so the main value is unsure. CCSD(T) is unsure, since its triples move it by 0.73 eV for this value. Its own record has more doubts.", "ωB97M-V": 6.28, "PBE0-D3(BJ)": 6.41, "r²SCAN-D4": 6.64, "B2GP-PLYP-D3(BJ)": 6.83, "CCSD(T)": 6.65}, {"member": "Ru(CO)2", "note": "ωB97M-V is 0.42 eV from CCSD(T) for this value, so the main value is unsure.", "ωB97M-V": 7.21, "PBE0-D3(BJ)": 7.44, "r²SCAN-D4": 7.6, "B2GP-PLYP-D3(BJ)": 7.82, "CCSD(T)": 7.63}, {"member": "Co(CO)2", "note": "It's within the check. ωB97M-V is 0.50 eV from CCSD(T) for this value, so the main value is unsure. CCSD(T) is unsure, since its triples move it by 0.90 eV for this value. Its own record has more doubts.", "ωB97M-V": 6.65, "PBE0-D3(BJ)": 6.86, "r²SCAN-D4": 7.34, "B2GP-PLYP-D3(BJ)": 7.75, "CCSD(T)": 7.15}, {"member": "Rh(CO)2", "note": "The methods disagree on the spin of Rh(CO)2⁺: the triplet is lower in ωB97M-V, by up to 0.08 eV. The relaxed Rh(CO)2⁺ is taken as the singlet in every method.", "ωB97M-V": 7.66, "PBE0-D3(BJ)": 7.86, "r²SCAN-D4": 8.0, "B2GP-PLYP-D3(BJ)": 7.98, "CCSD(T)": 7.78}, {"member": "Ir(CO)2", "note": "With the spin–orbit shift, which the relaxation lacks, the relaxed Ir(CO)2⁺ is 0.09 eV higher than at the neutral's structure, so it may not be the lowest form. The triplet of Ir(CO)2⁺ lies too close to its singlet to be sure of its spin.", "ωB97M-V": 8.48, "PBE0-D3(BJ)": 8.45, "r²SCAN-D4": 8.51, "B2GP-PLYP-D3(BJ)": 8.52, "CCSD(T)": 8.44}, {"member": "Ni(CO)2", "note": "It's within the check. ωB97M-V is 0.65 eV from CCSD(T) for this value, so the main value is unsure. CCSD(T) is unsure, since its triples move it by 1.19 eV for this value. Its own record has more doubts.", "ωB97M-V": 7.22, "PBE0-D3(BJ)": 7.5, "r²SCAN-D4": 8.31, "B2GP-PLYP-D3(BJ)": 8.99, "CCSD(T)": 7.87}, {"member": "Pd(CO)2", "ωB97M-V": 8.2, "PBE0-D3(BJ)": 8.42, "r²SCAN-D4": 8.71, "B2GP-PLYP-D3(BJ)": 8.63, "CCSD(T)": 8.47}, {"member": "Pt(CO)2", "note": "It's within the check. ωB97M-V is 0.38 eV from CCSD(T) for this value, so the main value is unsure.", "ωB97M-V": 8.71, "PBE0-D3(BJ)": 9.01, "r²SCAN-D4": 9.3, "B2GP-PLYP-D3(BJ)": 9.17, "CCSD(T)": 9.09}, {"member": "Cu(CO)2", "ωB97M-V": 5.82, "PBE0-D3(BJ)": 6.25, "r²SCAN-D4": 6.62, "B2GP-PLYP-D3(BJ)": 5.99, "CCSD(T)": 5.82}], "agreement": {"margin": 0.05, "all methods": {"on_each_member's_sign": {"agree": 13, "disagree": 0}, "on_each_pair's_order": {"agree": 69, "disagree": 7, "too_close_to_tell": 2}}, "PBE0-D3(BJ) against ωB97M-V": {"on_each_member's_sign": {"agree": 13, "disagree": 0}, "on_each_pair's_order": {"agree": 74, "disagree": 1, "too_close_to_tell": 3}, "mean_difference": 0.282, "mean_absolute_difference_as_percent_of_the_mean_size": 4.1, "mean_absolute_difference_in_changes_between_members_as_percent_of_their_mean_size": 14.0}, "r²SCAN-D4 against ωB97M-V": {"on_each_member's_sign": {"agree": 13, "disagree": 0}, "on_each_pair's_order": {"agree": 72, "disagree": 3, "too_close_to_tell": 3}, "mean_difference": 0.606, "mean_absolute_difference_as_percent_of_the_mean_size": 8.6, "mean_absolute_difference_in_changes_between_members_as_percent_of_their_mean_size": 29.5}, "B2GP-PLYP-D3(BJ) against ωB97M-V": {"on_each_member's_sign": {"agree": 13, "disagree": 0}, "on_each_pair's_order": {"agree": 71, "disagree": 5, "too_close_to_tell": 2}, "mean_difference": 0.507, "mean_absolute_difference_as_percent_of_the_mean_size": 7.4, "mean_absolute_difference_in_changes_between_members_as_percent_of_their_mean_size": 40.2}, "CCSD(T) against ωB97M-V": {"on_each_member's_sign": {"agree": 13, "disagree": 0}, "on_each_pair's_order": {"agree": 74, "disagree": 1, "too_close_to_tell": 3}, "mean_difference": 0.27, "mean_absolute_difference_as_percent_of_the_mean_size": 3.9, "mean_absolute_difference_in_changes_between_members_as_percent_of_their_mean_size": 19.7}}}, {"quantity": "the adiabatic electron affinity, in eV", "methods_and_checks": ["Single points in PySCF, in a triple-zeta basis with diffuse functions (quadruple zeta for CCSD(T)), on ωB97X-D3(BJ) structures, with a shared spin–orbit shift and, unless the value is vertical, zero-point energy. A member may never have been made. Each ion has the lowest form that any start reached. Other isomers weren't searched for, and may lie lower. The check that follows covers only the members that are marked as within it. On 36 measured adiabatic electron affinities of transition metals' compounds (mostly oxides and carbonyls, with only two halides), ωB97M-V is off by a mean of 0.20 eV (9.8%), which passes the limit of 12% that was set beforehand, as do its trends."], "members": [{"member": "Cr(CO)2", "note": "It's within the check. The methods disagree on the spin of Cr(CO)2⁻: the sextet is lower in PBE0-D3(BJ) and r²SCAN-D4, by up to 0.20 eV. The relaxed Cr(CO)2⁻ is taken as the quartet in every method. In r²SCAN-D4 the vertical affinity is above the adiabatic one, by up to 0.12 eV in electronic energy, which a method's own lowest structures and states couldn't give. These are single points on ωB97X-D3(BJ)'s, so at least one of the two values is poor there. Its own record has more doubts.", "ωB97M-V": 0.82, "PBE0-D3(BJ)": 0.77, "r²SCAN-D4": 0.78, "B2GP-PLYP-D3(BJ)": 0.73, "CCSD(T)": 0.77}, {"member": "Mo(CO)2", "note": "It's within the check. ωB97M-V is 0.37 eV from CCSD(T) for this value, so the main value is unsure. The singlet of Mo(CO)2 lies too close to its triplet to be sure of its spin.", "ωB97M-V": 1.09, "PBE0-D3(BJ)": 1.27, "r²SCAN-D4": 1.39, "B2GP-PLYP-D3(BJ)": 1.35, "CCSD(T)": 1.46}, {"member": "W(CO)2", "note": "It's within the check. In ωB97M-V, W(CO)2⁻ is a mixture of spins (⟨S²⟩ is 1.28, against 0.75 for a pure doublet), and no energy is corrected for that.", "ωB97M-V": 1.56, "PBE0-D3(BJ)": 1.6, "r²SCAN-D4": 1.65, "B2GP-PLYP-D3(BJ)": 1.63, "CCSD(T)": 1.79}, {"member": "Mn(CO)2", "note": "The methods disagree on the spin of Mn(CO)2⁻: the quintet is lower in ωB97M-V, by up to 0.03 eV. The relaxed Mn(CO)2⁻ is taken as the triplet in every method. In the reference determinant of CCSD(T), Mn(CO)2 is a mixture of spins (⟨S²⟩ is 4.17, against 3.75 for a pure quartet), which makes CCSD(T) and B2GP-PLYP-D3(BJ) less sure. Its own record has more doubts.", "ωB97M-V": 0.71, "PBE0-D3(BJ)": 0.71, "r²SCAN-D4": 0.68, "B2GP-PLYP-D3(BJ)": 0.27, "CCSD(T)": 0.62}, {"member": "Fe(CO)2", "note": "The methods disagree on the spin of Fe(CO)2⁻: the quartet is lower in r²SCAN-D4, by up to 0.31 eV. The relaxed Fe(CO)2⁻ is taken as the doublet in every method. The double hybrid lies 0.72 eV outside the other functionals' range for this value. Either side may be wrong, as where one determinant describes a species badly. Its own record has more doubts.", "ωB97M-V": 0.87, "PBE0-D3(BJ)": 1.03, "B2GP-PLYP-D3(BJ)": 0.15, "CCSD(T)": 0.84}, {"member": "Ru(CO)2", "ωB97M-V": 1.18, "PBE0-D3(BJ)": 1.37, "r²SCAN-D4": 1.5, "B2GP-PLYP-D3(BJ)": 1.38, "CCSD(T)": 1.32}, {"member": "Co(CO)2", "note": "The methods disagree on the spin of Co(CO)2⁻: the triplet is lower in B2GP-PLYP-D3(BJ), by up to 0.11 eV. The relaxed Co(CO)2⁻ is taken as the singlet in every method. The double hybrid lies 1.15 eV outside the other functionals' range for this value. Either side may be wrong, as where one determinant describes a species badly. Its own record has more doubts.", "ωB97M-V": 0.69, "PBE0-D3(BJ)": 0.88, "r²SCAN-D4": 1.04, "B2GP-PLYP-D3(BJ)": -0.46, "CCSD(T)": 0.63}, {"member": "Rh(CO)2", "note": "ωB97M-V is 0.41 eV from CCSD(T) for this value, so the main value is unsure.", "ωB97M-V": 1.82, "PBE0-D3(BJ)": 2.01, "r²SCAN-D4": 2.23, "B2GP-PLYP-D3(BJ)": 2.53, "CCSD(T)": 2.23}, {"member": "Ir(CO)2", "note": "ωB97M-V is 0.53 eV from CCSD(T) for this value, so the main value is unsure.", "ωB97M-V": 1.62, "PBE0-D3(BJ)": 2.04, "r²SCAN-D4": 2.26, "B2GP-PLYP-D3(BJ)": 2.37, "CCSD(T)": 2.15}, {"member": "Ni(CO)2", "note": "It's within the check. The double hybrid lies 1.76 eV outside the other functionals' range for this value. Either side may be wrong, as where one determinant describes a species badly. In the reference determinant of CCSD(T), Ni(CO)2⁻ is a mixture of spins (⟨S²⟩ is 1.10, against 0.75 for a pure doublet), which makes CCSD(T) and B2GP-PLYP-D3(BJ) less sure.", "ωB97M-V": 0.46, "PBE0-D3(BJ)": 0.67, "r²SCAN-D4": 0.78, "B2GP-PLYP-D3(BJ)": -1.3, "CCSD(T)": 0.38}, {"member": "Pd(CO)2", "ωB97M-V": 0.35, "PBE0-D3(BJ)": 0.65, "r²SCAN-D4": 0.83, "B2GP-PLYP-D3(BJ)": 0.48, "CCSD(T)": 0.45}, {"member": "Pt(CO)2", "ωB97M-V": 0.83, "PBE0-D3(BJ)": 1.06, "r²SCAN-D4": 1.19, "B2GP-PLYP-D3(BJ)": 0.88, "CCSD(T)": 0.85}, {"member": "Cu(CO)2", "ωB97M-V": 0.66, "PBE0-D3(BJ)": 0.94, "r²SCAN-D4": 1.18, "B2GP-PLYP-D3(BJ)": 0.92, "CCSD(T)": 0.84}]}, {"quantity": "the peak of the total cross section for ionisation by electrons, in Å²", "methods_and_checks": ["The binary-encounter-Bethe (BEB) model, on PySCF's Hartree–Fock orbitals with its threshold moved to DFT's ionisation energy, or on G₀W₀'s levels from ωB97X-D3(BJ). Both have core potentials beyond Ne. On 1 measured peak cross section of a transition metal's compound, BEB on Hartree–Fock's levels is off by 0.30 Å² (2.0%), but that is too few to judge."], "members": [{"member": "Cr(CO)2", "note": "In ωB97M-V, Cr(CO)2 is a mixture of spins (⟨S²⟩ is 6.55, against 6.00 for a pure quintet), and no energy is corrected for that.", "BEB on Hartree–Fock's levels": 9.38, "BEB on G₀W₀'s levels": 11.4}, {"member": "Mo(CO)2", "note": "The singlet of Mo(CO)2 lies too close to its triplet to be sure of its spin.", "BEB on Hartree–Fock's levels": 11.6, "BEB on G₀W₀'s levels": 13.7}, {"member": "W(CO)2", "BEB on Hartree–Fock's levels": 11.6, "BEB on G₀W₀'s levels": 13.7}, {"member": "Mn(CO)2", "note": "In the reference determinant of CCSD(T), Mn(CO)2 is a mixture of spins (⟨S²⟩ is 4.17, against 3.75 for a pure quartet), which makes CCSD(T) and B2GP-PLYP-D3(BJ) less sure.", "BEB on Hartree–Fock's levels": 9.01, "BEB on G₀W₀'s levels": 11.4}, {"member": "Fe(CO)2", "note": "In the reference determinant of CCSD(T), Fe(CO)2 is a mixture of spins (⟨S²⟩ is 2.26, against 2.00 for a pure triplet), which makes CCSD(T) and B2GP-PLYP-D3(BJ) less sure.", "BEB on Hartree–Fock's levels": 8.49, "BEB on G₀W₀'s levels": 10.9}, {"member": "Ru(CO)2", "BEB on Hartree–Fock's levels": 11.6, "BEB on G₀W₀'s levels": 13.5}, {"member": "Co(CO)2", "note": "In the reference determinant of B2GP-PLYP-D3(BJ), Co(CO)2 is a mixture of spins (⟨S²⟩ is 0.92, against 0.75 for a pure doublet), which makes B2GP-PLYP-D3(BJ) less sure.", "BEB on Hartree–Fock's levels": 8.11, "BEB on G₀W₀'s levels": 10.9}, {"member": "Rh(CO)2", "BEB on Hartree–Fock's levels": 11.1, "BEB on G₀W₀'s levels": 13.1}, {"member": "Ir(CO)2", "BEB on Hartree–Fock's levels": 11.1, "BEB on G₀W₀'s levels": 13.3}, {"member": "Ni(CO)2", "BEB on Hartree–Fock's levels": 8.68, "BEB on G₀W₀'s levels": 10.8}, {"member": "Pd(CO)2", "BEB on Hartree–Fock's levels": 10.8, "BEB on G₀W₀'s levels": 12.8}, {"member": "Pt(CO)2", "BEB on Hartree–Fock's levels": 11.3, "BEB on G₀W₀'s levels": 13.3}, {"member": "Cu(CO)2", "BEB on Hartree–Fock's levels": 8.2, "BEB on G₀W₀'s levels": 10.1}], "agreement": {"BEB on G₀W₀'s levels against BEB on Hartree–Fock's levels": {"on_each_member's_sign": {"agree": 13, "disagree": 0}, "on_each_pair's_order": {"agree": 68, "disagree": 3, "too_close_to_tell": 7}, "mean_difference": 2.15, "mean_absolute_difference_as_percent_of_the_mean_size": 21.3, "mean_absolute_difference_in_changes_between_members_as_percent_of_their_mean_size": 16.2}}}, {"quantity": "the mean static electronic polarisability, in Å³", "methods_and_checks": ["ωB97M-V without its VV10 term, in PySCF, with all electrons in x2c-TZVPPall and diffuse functions. The polarisability is the electronic part alone, from the dipole in small static fields. The check that follows covers only the members that are marked as within it. On 16 measured polarisabilities (of hydrides, halides, three metallocenes and OsO4), ωB97M-V is off by a mean of 0.31 Å³ (3.6%), which passes the limit of 6% that was set beforehand, as do its trends."], "members": [{"member": "Cr(CO)2", "note": "It has no value, since the dipole didn't change linearly with the field. In ωB97M-V, Cr(CO)2 is a mixture of spins (⟨S²⟩ is 6.55, against 6.00 for a pure quintet), and no energy is corrected for that."}, {"member": "Mo(CO)2", "note": "The singlet of Mo(CO)2 lies too close to its triplet to be sure of its spin.", "ωB97M-V": 12.5}, {"member": "W(CO)2", "ωB97M-V": 13.7}, {"member": "Mn(CO)2", "note": "In the reference determinant of CCSD(T), Mn(CO)2 is a mixture of spins (⟨S²⟩ is 4.17, against 3.75 for a pure quartet), which makes CCSD(T) and B2GP-PLYP-D3(BJ) less sure.", "ωB97M-V": 13.2}, {"member": "Fe(CO)2", "note": "In the reference determinant of CCSD(T), Fe(CO)2 is a mixture of spins (⟨S²⟩ is 2.26, against 2.00 for a pure triplet), which makes CCSD(T) and B2GP-PLYP-D3(BJ) less sure.", "ωB97M-V": 13.8}, {"member": "Ru(CO)2", "ωB97M-V": 10.3}, {"member": "Co(CO)2", "note": "In the reference determinant of B2GP-PLYP-D3(BJ), Co(CO)2 is a mixture of spins (⟨S²⟩ is 0.92, against 0.75 for a pure doublet), which makes B2GP-PLYP-D3(BJ) less sure.", "ωB97M-V": 11.1}, {"member": "Rh(CO)2", "ωB97M-V": 9.92}, {"member": "Ir(CO)2", "ωB97M-V": 11.4}, {"member": "Ni(CO)2", "ωB97M-V": 9.26}, {"member": "Pd(CO)2", "ωB97M-V": 9.85}, {"member": "Pt(CO)2", "ωB97M-V": 10.4}, {"member": "Cu(CO)2", "ωB97M-V": 15.7}]}]}